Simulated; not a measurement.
{"formula": "SnO2", "space_group": "Pbcn", "property": "elastic stiffness", "method": {"name": "r²SCAN, from the stresses under strains of about 1% with the atoms relaxed, at 0 K", "program": "dft", "known_error": "In our tests of r²SCAN on semiconductors and insulators without moments, the bulk modulus was typically 6% from the measured one (167 crystals), and the shear modulus 4%, mostly too high (57)."}, "notes": ["The constants are the independent ones, in Voigt's notation, with x along a and y in the plane of a and b.", "The first three moduli are a polycrystal's, as Hill's means of Reuss's and Voigt's bounds, and they give the sound speeds and the Debye temperature. The hydrostatic bulk modulus is a single crystal's, in the limit of zero pressure. The minimum conductivity is Cahill's estimate of what vibrations alone would carry in the same solid fully disordered, at high temperature, and isn't the crystal's.", "An elastically stable crystal can still have unstable vibrations.", "The values leave out spin–orbit coupling.", "The remaining notes are on the crystal's structure and ground state.", "The gap of an oxide of Zn, Cd, In or tetravalent Sn in r²SCAN is often half the real one."], "values": {"bulk_modulus_GPa": 200, "shear_modulus_GPa": 91.4, "young_modulus_GPa": 238, "poisson_ratio": 0.3, "elastically_stable": true, "elastic_constants_GPa": {"C11": 274, "C12": 165, "C13": 162, "C22": 297, "C23": 120, "C33": 339, "C44": 87.0, "C55": 108, "C66": 127}, "density_g_per_cm3": 7.03, "hydrostatic_bulk_modulus_GPa": 200, "bulk_modulus_bounds_GPa": [200, 200], "shear_modulus_bounds_GPa": [87.7, 95.2], "universal_anisotropy_index": 0.43, "bulk_over_shear_modulus": 2.19, "young_moduli_along_x_y_z_GPa": [152, 196, 242], "linear_compressibilities_along_x_y_z_per_TPa": [1.65, 1.84, 1.51], "longitudinal_sound_speed_km_per_s": 6.77, "transverse_sound_speed_km_per_s": 3.61, "mean_sound_speed_km_per_s": 4.03, "debye_temperature_K": 526, "minimum_lattice_thermal_conductivity_W_per_m_K": 1.5}, "measured": ["Measured on SnO2 (rutile, P42/mnm): Debye temperature 563 K.", "Measured on SnO2 (P42/mnm): Debye temperature 570 K.", "Measured on SnO2 (P42/mnm): Poisson's ratio 0.29 (298 K).", "Measured on SnO2 (P42/mnm): Poisson's ratio 0.291 (polycrystal, 293 K).", "Measured on SnO2 (P42/mnm): Poisson's ratio 0.29 (single crystal, Voigt-Reuss-Hill average of ultrasonic elastic constants).", "Measured on SnO2 (P42/mnm): Young's modulus 263 GPa (298 K).", "Measured on SnO2 (P42/mnm): Young's modulus 262 GPa (single crystal, Voigt-Reuss-Hill average of ultrasonic elastic constants).", "Measured on SnO2 (P42/mnm): Young's modulus 233 GPa.", "Measured: bulk modulus 208 GPa (powder, X-ray diffraction in a diamond anvil cell).", "Measured: bulk modulus 199 GPa (powder, X-ray diffraction in a diamond anvil cell).", "Measured on SnO2 (tetragonal, P42/mnm): density 6950 kg/m³ (293 K).", "Measured on SnO2 (phase not stated): density 6950 kg/m³ (tetragonal).", "Measured on SnO2 (cassiterite, P42/mnm): density 6.95 g/cm³ (single crystal).", "Measured on SnO2 (P42/mnm): longitudinal speed of sound 7.046 km/s (single crystal, Voigt-Reuss-Hill average of ultrasonic elastic constants).", "Measured on SnO2 (cassiterite, P42/mnm): longitudinal speed of sound 6.95 km/s.", "Measured on SnO2 (rutile, P42/mnm): longitudinal speed of sound 7.02 km/s.", "Measured on SnO2 (P42/mnm): mean speed of sound 4.252 km/s (single crystal, Voigt-Reuss-Hill average of ultrasonic elastic constants).", "Measured on SnO2 (P42/mnm): mean speed of sound 4.184 km/s (polycrystal, ultrasonic).", "Measured on SnO2 (rutile, P42/mnm): shear modulus 101.8 GPa.", "Measured on SnO2 (P42/mnm): shear modulus 101.7 GPa.", "Measured on SnO2 (P42/mnm): transverse speed of sound 3.809 km/s (single crystal, Voigt-Reuss-Hill average of ultrasonic elastic constants).", "Measured on SnO2 (cassiterite, P42/mnm): transverse speed of sound 3.4 km/s (mean value for mineral).", "Measured on SnO2 (rutile, P42/mnm): transverse speed of sound 3.818 km/s (298 K, Hill average from single-crystal constants, ultrasonic pulse)."], "structure": {"cell": {"a": 4.731, "b": 5.744, "c": 5.239}, "sites": [["Sn", "4c", 0, 0.165, 0.25], ["O", "8d", 0.2298, 0.1077, 0.5789]], "relaxed_in": "r²SCAN", "starting_structure": "a calculated one from the Open Quantum Materials Database"}, "ground_state": {"method": "r²SCAN", "program": "dft", "energy_above_hull_meV_per_atom": 17, "magnetic_order": "none"}, "notes_on_the_results": {"notes": ["The remaining notes are on the crystal's structure and ground state.", "The crystal lies 17 meV per atom above another structure of this formula, one from the Materials Project in space group P4_2/mnm."]}, "run_times": {"this_property": ["r²SCAN relaxation in a fixed cell for the elastic constants, 6 runs (12 atoms, 128 k-points): from 11 s (5 steps) to 30 s (6 steps) on 16 vCPUs, summing to 2.3 min."]}}